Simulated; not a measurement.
{"formula": "Ca2Au9Bi", "space_group": "R-3m", "property": "orbital make-up of the electronic states", "method": {"name": "r²SCAN, with Löwdin's projections of the states", "program": "our DFT code", "known_error": "In our tests on 61 crystals, our DFT code and VASP agreed within 0.05 eV on a centre and 1 point on a share nine times in ten, but another choice of orbitals often changes a share by 10 to 60% of itself, and typically moves a centre by 0.1 eV, or by 0.3 for an early metal's d and 0.7 for a metal's p."}, "notes": ["Our DFT code projects the states on free atoms' orbitals, made orthogonal by Löwdin's method, and our own script averages over energy, so counts and shares are approximate.", "A shell's centre is the mean energy of the middle 80% of its filled states, over all its element's atoms, and its marks are the means around their 10% and 90% points. Its count includes its share of the bonds, so a formally empty shell has one too.", "Energies are from the Fermi level, and states are counted down to −12 eV, or −17 for Bi 6s and Bi 6p. A shell may have gaps between its marks, so its centre is a mean and needn't be a level. Weight in a distant band can pull a mark far out, and the centre too.", "Densities of states are of both spins, and are converged to about 5%, except beside narrow peaks and in dips. Those at the Fermi level are averaged over about 0.1 eV, so beside a steep edge they take in its tail.", "The empty d shell of Ca is projected on for the shares, and not for the counts.", "The d shell of Ca is wide enough to take in part of the neighbours' states, so its weight at the Fermi level can be too high.", "These states are calculated without spin–orbit coupling, which would split Au 5d and Bi 6p."], "caution": "Some of these results are doubtful; see the notes after them.", "structure": {"cell": {"a": 5.651, "c": 27.186}, "sites": [["Ca", "6c", 0, 0, 0.365], ["Au", "3a", 0, 0, 0], ["Au", "6c", 0, 0, 0.1669], ["Au", "18h", 0.1638, 0.8362, 0.7476], ["Bi", "3b", 0, 0, 0.5]], "relaxed_in": "r²SCAN", "starting_structure": "a calculated one from the Alexandria database"}, "values": {"filled_shells": {"Au 5d": {"electrons_per_atom": 9.8, "centre_eV": -4.56, "lower_mark_eV": -6.3, "upper_mark_eV": -2.8}, "Bi 6s": {"electrons_per_atom": 2.0, "centre_eV": -10.82, "lower_mark_eV": -11.4, "upper_mark_eV": -5.5}, "Bi 6p": {"electrons_per_atom": 3.6, "centre_eV": -2.43, "lower_mark_eV": -6.1, "upper_mark_eV": -0.4}}, "states_at_the_fermi_level_per_eV_per_atom": 0.25, "mean_states_per_eV_per_atom_in_ranges_from_the_fermi_level": {"−1.5 to 0 eV": 0.36, "−0.3 to 0 eV": 0.31, "0 to 0.3 eV": 0.31, "0 to 1.5 eV": 0.32}, "shares_at_the_fermi_level_percent": {"Bi 6p": 20, "Au 5d": 17, "Ca 3d": 14, "the rest": 49}, "states_at_the_fermi_level_per_eV_per_atom_of_its_element": {"Ca 3d": 0.21, "Au 5d": 0.058, "Bi 6s": 0.013, "Bi 6p": 0.6}}, "ground_state": {"method": "r²SCAN", "program": "our DFT code", "energy_above_hull_meV_per_atom": 55, "magnetic_order": "none"}, "notes_on_the_results": {"notes": ["Within 1.5 eV of the Fermi level the density of states, per eV and atom and averaged over about 0.1 eV, is highest (0.62) at −1.00 eV. It stays above half of that from −1.28 to −0.73 eV. Within 1.5 eV of the Fermi level it is lowest (0.22) at −0.55 eV.", "The rest of the states lies in shells that aren't named, such as most elements' outer s, or in no orbital, as between the atoms. At the Fermi level it is so large that the named shells are a poor description. Most metals' empty p shells aren't projected on, so their neighbours' counts and shares take in part of that weight."]}, "run_times": {"this_property": ["Our DFT code, r²SCAN single point with density of states, 2 runs (12 atoms, 8×8×8 k-mesh, 14×14×14 k-mesh for the density of states): 32 to 65 s each on 16 vCPUs.", "Of these, the runs added for the analysis of the shells (methods run: r²SCAN) used 17 vCPU-minutes.", "Of these, the runs added for the analysis of the Fermi level (methods run: r²SCAN) used 8.5 vCPU-minutes.", "A calculation may also rest on runs that weren't added for it."]}}